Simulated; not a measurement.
{"formula": "SrMoF5", "space_group": "C2/c", "property": "dielectric response", "method": {"name": "r²SCAN+U (U = 2.7 eV on Mo) finite displacements for the vibrations and the Born charges, by forces and Berry phases, and HSE06 perturbation theory for the electronic permittivity, at 0 K, in its magnetic order", "program": "dft", "known_error": "In our tests of this method on magnetic insulators in which HSE06 gave a value, most of them with a U, the electronic permittivity was typically 5% from the measured one (12 crystals, whose mean errors reached 10%), and the static one typically 7% (15, many measured at room temperature, whose mean errors reached 21%), but no tested crystal had a moment on a 4d or 5d metal."}, "notes": ["Perturbation theory here doesn't take r²SCAN with spin, so the electronic permittivity is HSE06's, on the same structure.", "The indices and the reflectance, at normal incidence, hold well below the gap and above the vibrations, and the polarisability is by Clausius and Mossotti's relation. A single permittivity is a mean over directions, and the single index and the reflectance follow from the mean electronic permittivity. The principal indices are listed lowest first, and the birefringence is their spread.", "Tensors have x along a and y in the plane of a and b, and a Born tensor is that of the atom at its site's listed position, with a row for each direction of the field. An element's sites are numbered in the structure's order.", "The listed frequencies are harmonic, at Γ and transverse, with each degenerate set given once. Stability away from Γ wasn't calculated.", "The remaining notes are on the crystal's structure and ground state.", "The gap in r²SCAN+U may be too narrow, but a U on Mo or W can also open a gap in a crystal that is really a metal.", "r²SCAN+U can choose the wrong magnetic order, or give one to a crystal that really has none."], "caution": "The crystal's structure or ground state is in some doubt; see the notes after the results.", "structure": {"cell": {"a": 9.641, "b": 6.959, "c": 8.064, "beta": 114.65}, "sites": [["Sr", "4e", 0, 0.4585, 0.25], ["Mo", "4a", 0, 0, 0], ["F", "4e", 0, 0.0852, 0.25], ["F", "8f", 0.0093, 0.2951, 0.9726], ["F", "8f", 0.231, 0.0209, 0.6187]], "relaxed_in": "r²SCAN+U (U = 2.7 eV on Mo)", "starting_structure": "a guess, made by putting other elements into a known structure and scaling its cell"}, "values": {"static_permittivity": 5.08, "electronic_permittivity": 2.13, "ionic_permittivity": 2.96, "refractive_index": 1.46, "principal_refractive_indices": [1.454, 1.457, 1.466], "birefringence": 0.012, "reflectance_below_the_gap": 0.035, "electronic_polarisability_Å3_per_formula_unit": 8.02, "static_permittivity_tensor": [[4.59, 0, -0.36], [0, 5.41, 0], [-0.36, 0, 5.26]], "electronic_permittivity_tensor": [[2.14, 0, 0.01], [0, 2.11, 0], [0.01, 0, 2.13]], "born_charges_e": [{"site": "Sr", "mean": 2.54, "tensor": [[2.64, 0, 0.1], [0, 2.52, 0], [0.12, 0, 2.45]]}, {"site": "Mo", "mean": 3.25, "tensor": [[3.32, -0.26, 0.11], [-0.16, 3.24, 0.17], [0.1, 0.32, 3.19]]}, {"site": "F1", "mean": -1.16, "tensor": [[-0.73, 0, 0.72], [0, -0.78, 0], [0.72, 0, -1.97]]}, {"site": "F2", "mean": -1.15, "tensor": [[-0.64, -0.11, 0.18], [-0.08, -1.89, 0.13], [0.18, 0.17, -0.93]]}, {"site": "F3", "mean": -1.16, "tensor": [[-1.97, -0.13, -0.64], [-0.09, -0.61, -0.03], [-0.64, -0.03, -0.9]]}], "infrared_active_frequencies_cm-1": [97, 108, 120, 142, 150, 169, 180, 182, 198, 199, 217, 238, 241, 247, 262, 355, 433, 436, 472, 493, 527], "permittivity_that_each_adds": [0.23, 0.25, 0.08, 0.37, 0.17, 0.05, 0.02, 0.32, 0.11, 0.05, 0.0, 0.0, 0.01, 0.0, 0.31, 0.03, 0.04, 0.32, 0.19, 0.38, 0.01], "other_optical_frequencies_cm-1": [41, 45, 55, 99, 119, 151, 160, 165, 188, 193, 196, 221, 265, 455, 463, 496, 557, 580], "highest_polar_longitudinal_frequency_cm-1": 615}, "ground_state": {"method": "r²SCAN+U", "program": "dft", "energy_above_hull_meV_per_atom": 25, "magnetic_order": "antiferromagnetic"}, "notes_on_the_results": {"notes": ["Of the 2.96 that the ions add to the mean permittivity, 0.38 comes from the vibration at 493 cm⁻¹ (kinetic energy 75% F and 25% Mo), 0.37 from that at 142 cm⁻¹ (73% F and 21% Sr) and 0.32 from that at 182 cm⁻¹ (54% F and 40% Sr). The lowest vibration that adds 0.1 or more is at 97 cm⁻¹ (45% F, 29% Mo and 26% Sr), and adds 0.23. The polar vibrations' mean frequency, weighted by what each adds and taken over inverse squares, is 170 cm⁻¹.", "The lowest optical vibration's kinetic energy is 100% F, and the highest one's 99% F.", "The structure's symmetry forbids piezoelectricity.", "For comparison, the crystal was relaxed again and calculated wholly in PBEsol, with a U of 4.38 eV on Mo. Its volume there is 1.0% smaller. Its gap on the k-mesh is then 3.97 eV. That gives a mean electronic permittivity of 2.26 and a static one of 5.42, with the lowest vibration at 46 cm⁻¹. That relaxation, and any run in PBEsol with phonons or Berry phases, count in this record's times, but not in its values.", "The remaining notes are on the crystal's structure and ground state.", "In rougher runs, whose k-points may differ, another magnetic order lies only 2.3 meV per Mo above the one that is given, and has a gap in r²SCAN+U that is about 0.5 eV narrower."]}, "run_times": {"this_property": ["r²SCAN+U finite-difference Γ-point phonons with their ground state (14 atoms, 45 k-points, spin-polarised): 3.9 min on 16 vCPUs (AMD EPYC).", "r²SCAN+U single point with Berry-phase polarisation, 22 runs (14 atoms, 48 k-points, spin-polarised): 8 to 24 s each on 16 vCPUs, summing to 4.4 min.", "HSE06 single point (14 atoms, 15 k-points, spin-polarised): 16 s on 16 vCPUs (AMD EPYC).", "HSE06 DFPT permittivity and Born charges with their ground state (14 atoms, 15 k-points, spin-polarised): 9.2 min on 16 vCPUs (AMD EPYC).", "PBEsol+U single point (14 atoms, 45 k-points, spin-polarised): 9 s on 4 vCPUs (AMD EPYC).", "PBEsol+U single point (14 atoms, 180 k-points, spin-polarised): 14 s on 16 vCPUs (AMD EPYC).", "PBEsol+U relaxation (14 atoms, 45 k-points, spin-polarised, 5 steps): 11 s on 16 vCPUs (AMD EPYC).", "PBEsol+U single point with band energies, 2 runs (14 atoms, 180 k-points, spin-polarised): 18 s (bands at 51 k-points) and 22 s (bands at 180 k-points) on 16 vCPUs (AMD EPYC).", "PBEsol+U DFPT Γ-point phonons, permittivity and Born charges with their ground state (14 atoms, 45 k-points, further k-points of its own for the field's response, spin-polarised): 52 s on 16 vCPUs (AMD EPYC).", "Together these used 5.2 vCPU-hours."]}}